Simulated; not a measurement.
{"formula": "BaNbVO6", "space_group": "P3", "property": "Pockels effect", "method": {"name": "r²SCAN perturbation theory for χ⁽²⁾, the Raman tensors, the Born charges and the vibrations at Γ, in a clamped cell at 0 K and at low optical frequency", "program": "The DFT code, with our own scripts for combining those by Veithen, Gonze and Ghosez's formula", "known_error": "In our tests on ten bulk crystals with gaps over 1.5 eV in r²SCAN, a main entry was typically 16% from the measured one and 0.6 to 1.3 times it, but three or four times off against films of AlN and GaN, and other entries were rougher."}, "notes": ["r is in Voigt's notation, with x along a and z along c. Symmetry gives the entries that aren't listed, and all change sign in the inverted crystal.", "Each largest value is over all polarisations of the light and directions of the field. The field's sense, which isn't given, is the one that makes r positive, and its parts' signs follow that.", "A field E changes the refractive index n by −n³rE/2.", "The remaining notes are on the crystal's structure and ground state.", "In our tests on thirteen oxides of pentavalent V, the gap in r²SCAN was from 13% narrower than the measured one to 30% wider, and more often wider."], "values": {"largest_r_pm_per_V": 6.88, "largest_n3r_pm_per_V": 61.7, "largest_n3r_over_the_permittivity_along_the_field_pm_per_V": 3.12, "of_the_largest_r": {"light_polarised": "at θ = 57° from z and φ = −47° from x", "field": "at θ = 81° from z and φ = −51° from x", "electrons_part_pm_per_V": 1.32, "ions_part_pm_per_V": 5.56, "clamped_permittivity_along_the_field": 25.8, "vibrations_that_give_most": [{"frequency_cm-1": 233, "part_pm_per_V": 2.59, "kinetic_energy": "75% on O and 16% on Nb"}, {"frequency_cm-1": 87, "part_pm_per_V": 1.75, "kinetic_energy": "61% on Ba, 19% on O and 13% on Nb"}, {"frequency_cm-1": 182, "part_pm_per_V": 0.77, "kinetic_energy": "79% on O and 15% on V"}]}, "of_the_largest_n3r": {"light_polarised": "at θ = 66° from z and φ = −47° from x", "field": "at θ = 79° from z and φ = −51° from x", "refractive_index": 2.105, "r_pm_per_V": 6.61, "electrons_part_pm_per_V": 1.38, "ions_part_pm_per_V": 5.23, "vibrations_that_give_most": [{"frequency_cm-1": 233, "part_pm_per_V": 2.18, "kinetic_energy": "75% on O and 16% on Nb"}, {"frequency_cm-1": 87, "part_pm_per_V": 1.68, "kinetic_energy": "61% on Ba, 19% on O and 13% on Nb"}]}, "of_the_largest_n3r_over_the_permittivity": {"light_polarised": "at θ = 71° from z and φ = −47° from x", "field": "at θ = 29° from z and φ = −50° from x", "refractive_index": 2.13, "r_pm_per_V": 4.14, "electrons_part_pm_per_V": 0.9, "ions_part_pm_per_V": 3.23, "clamped_permittivity_along_the_field": 12.8, "vibrations_that_give_most": [{"frequency_cm-1": 233, "part_pm_per_V": 0.93, "kinetic_energy": "75% on O and 16% on Nb"}, {"frequency_cm-1": 87, "part_pm_per_V": 0.78, "kinetic_energy": "61% on Ba, 19% on O and 13% on Nb"}]}, "r_pm_per_V": {"r51": 4.56, "r11": -3.02, "r22": 2.18, "r13": 1.49, "r41": 0.32, "r33": 0.23}, "electrons_parts_pm_per_V": {"r51": 0.67, "r11": -0.83, "r22": 0.63, "r13": 0.46, "r41": 0.0, "r33": -1.05}, "ions_parts_pm_per_V": {"r51": 3.89, "r11": -2.19, "r22": 1.55, "r13": 1.03, "r41": 0.32, "r33": 1.28}, "refractive_indices_for_light_polarised": {"across c": 2.183, "along c": 1.802}}, "structure": {"cell": {"a": 5.203, "c": 5.691}, "sites": [["Ba", "1a", 0, 0, 0], ["Nb", "1b", "1/3", "2/3", 0.4543], ["V", "1c", "2/3", "1/3", 0.5493], ["O", "3d", 0.3961, 0.0156, 0.3083], ["O", "3d", 0.4084, 0.397, 0.6957]], "relaxed_in": "r²SCAN", "starting_structure": "a calculated one from the Alexandria database"}, "ground_state": {"method": "r²SCAN", "program": "dft", "energy_above_hull_meV_per_atom": 58, "magnetic_order": "none"}, "notes_on_the_results": {"notes": ["The electrons' response keeps r²SCAN's own gap, which is about 3.1 eV on its k-mesh, though a mesh can miss the band edges. The cell is clamped, as above its acoustic resonances, so the part that a piezoelectric strain adds is left out."]}, "run_times": {"this_property": ["r²SCAN DFPT Raman tensors and χ⁽²⁾ with their ground state (9 atoms, 3×3×3 k-mesh, 4×4×4 k-mesh for the density and further k-points of its own for the field's response): 25 s on 16 vCPUs (AMD EPYC).", "r²SCAN DFPT Γ-point phonons, permittivity and Born charges with their ground state (9 atoms, 81 k-points, further k-points of its own for the field's response): 29 s on 16 vCPUs (Intel Xeon).", "Together these used 14 vCPU-minutes."]}}